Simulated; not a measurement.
{"formula": "Na2CuAsS4", "space_group": "I-4", "property": "electric field gradients and quadrupole couplings", "method": {"name": "r²SCAN", "program": "dft", "known_error": "In our tests on 74 crystals, 83 quadrupole couplings of various elements lay typically 10% from the measured ones, and within 25% four times in five, though small ones can be far off."}, "notes": ["The gradients are for atoms at rest. Vzz is the tensor's principal value of largest size. A coupling is the size of eQVzz/h, for the isotope's tabulated quadrupole moment Q (Stone, IAEA, INDC(NDS)-0833, 2021). A site's number counts its element's sites in the structure's order.", "The remaining notes are on the crystal's structure and ground state.", "r²SCAN puts Cu's and Ag's filled d levels too high, so such a compound's gap is typically 0.6 to 1.1 eV too narrow, and can close."], "values": {"sites": {"Na1": {"Vzz_1e21_V_per_m2": 1.28, "asymmetry": 0.0, "isotope": "23Na", "quadrupole_coupling_size_MHz": 3.23, "highest_NQR_line_MHz": 1.61}, "Na2": {"Vzz_1e21_V_per_m2": 0.61, "asymmetry": 0.0, "isotope": "23Na", "quadrupole_coupling_size_MHz": 1.52, "highest_NQR_line_MHz": 0.762}, "Cu": {"Vzz_1e21_V_per_m2": 1.01, "asymmetry": 0.0, "Vzz_axis": "along c", "isotope": "63Cu", "quadrupole_coupling_size_MHz": 5.4, "highest_NQR_line_MHz": 2.7}, "As": {"Vzz_1e21_V_per_m2": 1.64, "asymmetry": 0.0, "isotope": "75As", "quadrupole_coupling_size_MHz": 12.3, "highest_NQR_line_MHz": 6.15}, "S": {"Vzz_1e21_V_per_m2": 21.0, "asymmetry": 0.14, "isotope": "33S", "quadrupole_coupling_size_MHz": 35.2, "highest_NQR_line_MHz": 17.6}}}, "structure": {"cell": {"a": 6.449, "c": 8.512}, "sites": [["Na", "2a", 0, 0, 0], ["Na", "2c", 0, 0.5, 0.25], ["Cu", "2b", 0, 0, 0.5], ["As", "2d", 0, 0.5, 0.75], ["S", "8g", 0.1729, 0.271, 0.6103]], "relaxed_in": "r²SCAN", "starting_structure": "a calculated one from the Alexandria database"}, "ground_state": {"method": "r²SCAN", "program": "dft", "energy_above_hull_meV_per_atom": 28, "magnetic_order": "none"}, "notes_on_the_results": {"notes": ["By Löwdin's projections, Cu's d orbitals hold 9.76 electrons, and dxy + dx²−y² − (dxz + dyz)/2 − dz² is −0.08, with z along the axis of Vzz. These counts move charge from anions to cations, so they compare only between sites with like neighbours, and to about 0.03 electron. A positive imbalance makes Vzz more positive, but uneven p orbitals, which aren't counted, often outweigh it."]}, "run_times": {"this_property": ["r²SCAN single point with electric field gradients (8 atoms, 192 k-points): 18 s on 4 vCPUs (Intel Xeon).", "r²SCAN single point (8 atoms, 192 k-points): 25 s on 4 vCPUs (Intel Xeon).", "Together these used 2.9 vCPU-minutes."]}}